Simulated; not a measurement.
{"formula": "Y3TaO7", "space_group": "C222_1", "property": "Seebeck coefficient against doping and temperature", "of": {"carriers": "holes"}, "method": {"name": "Boltzmann equation at a constant relaxation time, on HSE06's bands with spin–orbit coupling, as our own script fitted them to its levels and r²SCAN's", "program": "The DFT code and BoltzTraP2 26.3.1", "known_error": "In our only tests with gaps over 1 eV in r²SCAN, on three oxides and TiCoSb, whose gaps reach 2.2 eV, it fell short of all 14 measured coefficients, typically by a third."}, "notes": ["BoltzTraP2 interpolated the bands from 168 k-points that symmetry leaves distinct, and misses further points near the edges by about 1 meV.", "Each mass is that of one parabolic band with as many holes and the same conductivity or Seebeck coefficient.", "The values without an axis are for grains of all orientations side by side.", "While one sign of carrier conducts, the coefficient depends on how the relaxation time changes with energy, and not on its length. The second set of values has scattering in proportion to the density of states, which in doped crystals missed measurements by more, nearly always falling short, and sometimes had the wrong sign.", "Doping only moves the Fermi level in the static crystal's bands, which is crude at 10²¹ per cm³. Phonon drag and polarons are left out, and whether the crystal can be so doped or so heated isn't calculated.", "The remaining notes are on the crystal's structure and ground state.", "In a wide-gap oxide of Ti, V, Nb, Ta, Mo or W, the gap in r²SCAN is typically 0 to 15% below the measured edge of absorption, by our tests."], "caution": "Some of these results are doubtful; see the notes after them.", "values": {"net_doping_per_cm3": [1e+18, 1e+19, 1e+20, 1e+21], "seebeck_coefficient_microvolt_per_K": {"300 K": [584, 386, 198, 73], "600 K": [689, 491, 297, 132], "900 K": [753, 555, 358, 176]}, "seebeck_coefficient_with_scattering_by_density_of_states_microvolt_per_K": {"300 K": [528, 331, 148, -2], "600 K": [615, 417, 222, 45], "900 K": [673, 475, 278, 92]}, "seebeck_coefficient_by_axis_microvolt_per_K": {"a": {"300 K": [582, 385, 196, 70], "600 K": [686, 488, 294, 130], "900 K": [750, 552, 355, 173]}, "b": {"300 K": [593, 396, 208, 93], "600 K": [709, 511, 317, 152], "900 K": [771, 573, 376, 190]}, "c": {"300 K": [578, 381, 191, 52], "600 K": [671, 473, 278, 110], "900 K": [735, 537, 340, 159]}}, "conductivity_over_relaxation_time_1e18_per_ohm_m_s": {"300 K": [0.015, 0.15, 1.5, 12], "600 K": [0.012, 0.12, 1.2, 9.3], "900 K": [0.0087, 0.087, 0.85, 7.2]}, "conductivity_over_relaxation_time_by_axis_1e18_per_ohm_m_s": {"a": {"300 K": [0.026, 0.26, 2.5, 20], "600 K": [0.02, 0.2, 2.0, 16], "900 K": [0.015, 0.15, 1.4, 12]}, "b": {"300 K": [0.0097, 0.097, 0.97, 9.1], "600 K": [0.0088, 0.087, 0.86, 7.7], "900 K": [0.007, 0.07, 0.69, 6.1]}, "c": {"300 K": [0.0093, 0.093, 0.9, 6.1], "600 K": [0.0068, 0.068, 0.65, 4.6], "900 K": [0.0045, 0.045, 0.44, 3.5]}}, "fermi_level_below_the_valence_band_top_eV": {"300 K": [-0.11, -0.05, 0.02, 0.15], "600 K": [-0.29, -0.17, -0.04, 0.11], "900 K": [-0.5, -0.32, -0.14, 0.06]}, "conductivity_mass_in_electron_masses": {"300 K": [1.9, 1.9, 1.9, 2.4], "600 K": [2.4, 2.4, 2.4, 3.0], "900 K": [3.2, 3.2, 3.3, 3.9]}, "seebeck_mass_in_electron_masses": {"300 K": [2.0, 2.0, 2.0, 2.5], "600 K": [2.3, 2.3, 2.3, 2.6], "900 K": [2.5, 2.5, 2.5, 2.6]}, "highest_power_factor_over_relaxation_time_1e10_W_per_m_K2_s": {"300 K": 6.3, "600 K": 16, "900 K": 22}, "doping_at_that_power_factor_per_cm3": {"300 K": 2e+20, "600 K": 8e+20, "900 K": 1e+21}, "seebeck_coefficient_at_that_power_factor_microvolt_per_K": {"300 K": 136, "600 K": 148, "900 K": 176}, "gap_of_these_bands_eV": 5.13}, "structure": {"cell": {"a": 7.506, "b": 10.491, "c": 7.431}, "sites": [["Y", "4a", -0.0327, 0, 0], ["Y", "8c", 0.2328, 0.2675, 0.2579], ["Ta", "4a", 0.4982, 0, 0], ["O", "4b", 0, 0.1396, 0.25], ["O", "4b", 0, 0.4331, 0.25], ["O", "4b", 0, 0.8711, 0.25], ["O", "8c", 0.1803, 0.3717, 0.5423], ["O", "8c", 0.2046, 0.3772, 0.9755]], "relaxed_in": "r²SCAN", "starting_structure": "a measured one from the Crystallography Open Database"}, "ground_state": {"method": "r²SCAN", "program": "dft", "energy_above_hull_meV_per_atom": 0, "magnetic_order": "none"}, "notes_on_the_results": {"notes": ["The bands are r²SCAN's, corrected by a fit to HSE06's own levels at 38 k-points. Near the edges the fit misses a point that is left out of it by about 2 meV, on average.", "The bands have a gap of 5.13 eV, against a gap of 4.02 eV in r²SCAN with spin–orbit coupling.", "Within 0.3 eV of their top, the valence bands have maxima at the zone-boundary point k = (0, 1, 0) (one valley), at the zone-boundary point k = (0, 1, 0) (one valley, 0.18 eV lower), at a point near k = (0.37, 0, 0) (2 valleys, 0.18 eV lower), at the zone-boundary point k = (0, 1, 0.5) (one valley, with one spin, 0.18 eV lower) and further off at other points. Here k is in the reciprocal axes of the conventional cell. Valleys with a barrier of under 15 meV between them count as one. Where the coupling parts the spins, a valley that is named for a point may lie beside it.", "The highest power factor is sought among the dopings of 10¹⁷ to 10²¹ per cm³ that give the coefficient the carriers' own sign, and leave the Fermi level within 0.5 eV of the gap. At 900 K it is still rising at one of those limits."]}, "run_times": {"this_property": ["r²SCAN+SOC single point with band energies, 6 runs (22 atoms, 36 k-points): from 66 s (bands at 16 k-points) to 2.8 min (bands at 67 k-points) on 16 vCPUs (AMD EPYC), summing to 13 min.", "Gaussian-process model of a hybrid's correction to the bands, 3 runs: 1 to 2 s each on 4 vCPUs (AMD EPYC), summing to 5 s.", "HSE06+SOC single point with band energies, 5 runs (22 atoms, 3×3×3 k-mesh, bands at 6 k-points, light settings): 4.8 to 6.6 min each on 32 vCPUs (AMD EPYC), summing to 28 min.", "BoltzTraP2, band interpolation and Boltzmann transport (22 atoms, 38 bands, 168 irreducible k-points): 6 s on 4 vCPUs (AMD EPYC).", "BoltzTraP2, band interpolation and search for valleys (22 atoms, 38 bands, 168 irreducible k-points): 3 s on 4 vCPUs (AMD EPYC).", "Together these used 19 vCPU-hours."]}}